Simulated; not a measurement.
{"formula": "BaCaCdP2", "space_group": "Cmc2_1", "property": "effective masses", "method": {"name": "r²SCAN+rVV10 without spin–orbit coupling or phonons, as the bare bands' conductivity masses, averaged over each edge's carriers at 300 K", "program": "The DFT code and BoltzTraP2 26.3.1", "known_error": "In our tests against HSE06 with spin–orbit coupling, r²SCAN's mean masses were 8% off for the electrons of 12 semiconductors and 13% off for the holes of nine, which were mostly too light."}, "notes": ["A carrier's mass is the harmonic mean over directions.", "The distance to the next band is the least at one k-point, among the states within 0.1 eV of the edge.", "Coordinates of k are in the reciprocal axes of the conventional cell.", "The remaining notes are on the crystal's structure and ground state.", "The gap in r²SCAN+rVV10 is typically 20 to 30% too narrow, by our tests."], "structure": {"cell": {"a": 4.326, "b": 17.38, "c": 6.975}, "sites": [["Ba", "4a", 0, 0.1985, 0], ["Ca", "4a", 0, 0.0276, 0.308], ["Cd", "4a", 0, 0.4055, 0.1407], ["P", "4a", 0, 0.1661, 0.5337], ["P", "4a", 0, 0.4455, 0.5176]], "relaxed_in": "r²SCAN+rVV10", "starting_structure": "a calculated one from the Open Quantum Materials Database"}, "values": {"electron_mass_mₑ": 0.4, "electron_masses_by_direction_mₑ": {"along a": 0.18, "along c": 0.89, "along b": 1.2}, "electron_density_of_states_mass_mₑ": 0.55, "effective_density_of_conduction_states_at_300_K_per_cm3": 1e+19, "conduction_bottom_at": "zone-boundary point k = (0, 1, 0)", "distance_to_the_next_conduction_band_eV": 0.79, "hole_mass_mₑ": 0.57, "hole_masses_by_direction_mₑ": {"along c": 0.48, "along a": 0.48, "along b": 0.92}, "hole_density_of_states_mass_mₑ": 0.85, "effective_density_of_valence_states_at_300_K_per_cm3": 2e+19, "valence_top_at": "Γ", "distance_to_the_next_valence_band_eV": 0.0}, "ground_state": {"method": "r²SCAN+rVV10", "program": "dft", "energy_above_hull_meV_per_atom": 0, "magnetic_order": "none"}, "run_times": {"this_property": ["r²SCAN+rVV10 single point with band energies, 2 runs (10 atoms, 40 k-points): 14 s (bands at 42 k-points) and 15 s (bands at 1 k-point) on 4 vCPUs.", "r²SCAN+rVV10 single point with band energies, 5 runs (10 atoms, 40 k-points): from 9 s (bands at 255 k-points) to 21 s (bands at 320 k-points) on 16 vCPUs, summing to 71 s.", "BoltzTraP2, band interpolation and Boltzmann transport (10 atoms, 5 bands, 664 irreducible k-points): 15 s on 4 vCPUs (Intel Xeon).", "Together these used 22 vCPU-minutes."]}}